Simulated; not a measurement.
{"formula": "Li6NBr3", "space_group": "P2_1/c", "property": "elastic stiffness", "method": {"name": "r²SCAN, from the stresses under strains of about 1% with the atoms relaxed, at 0 K", "program": "dft", "known_error": "In our tests of r²SCAN on semiconductors and insulators without moments, the bulk modulus was typically 6% from the measured one (167 crystals), and the shear modulus 4%, mostly too high (57)."}, "notes": ["The constants are the independent ones, in Voigt's notation, with x along a and y in the plane of a and b.", "The first three moduli are a polycrystal's, as Hill's means of Reuss's and Voigt's bounds, and they give the sound speeds and the Debye temperature. The hydrostatic bulk modulus is a single crystal's, in the limit of zero pressure. The minimum conductivity is Cahill's estimate of what vibrations alone would carry in the same solid fully disordered, at high temperature, and isn't the crystal's.", "An elastically stable crystal can still have unstable vibrations.", "The remaining notes are on the crystal's structure and ground state.", "A real form can lie above another if it is made at high pressure or temperature. DFT can also misrank two forms, as r²SCAN puts rutile above anatase, and hcp Co above bcc.", "The gap in r²SCAN is typically 20 to 30% too narrow, by our tests."], "structure": {"cell": {"a": 6.197, "b": 6.34, "c": 10.933, "beta": 124.35}, "sites": [["Li", "4e", 0.0793, 0.2359, 0.9207], ["Li", "4e", 0.2308, 0.6611, 0.4727], ["Li", "4e", 0.2909, 0.0768, 0.1953], ["N", "2a", 0, 0, 0], ["Br", "2d", 0.5, 0, 0.5], ["Br", "4e", 0.256, 0.0192, 0.7607]], "relaxed_in": "r²SCAN", "starting_structure": "a calculated one from the Materials Project"}, "values": {"bulk_modulus_GPa": 25.8, "shear_modulus_GPa": 12.7, "young_modulus_GPa": 32.7, "poisson_ratio": 0.29, "elastically_stable": true, "elastic_constants_GPa": {"C11": 52.6, "C12": 13.5, "C13": 20.3, "C22": 47.4, "C23": 21.0, "C33": 28.3, "C44": 20.1, "C55": 18.3, "C66": 9.2, "C15": -0.1, "C25": 4.7, "C35": -1.9, "C46": 1.2}, "density_g_per_cm3": 2.77, "hydrostatic_bulk_modulus_GPa": 25.2, "bulk_modulus_bounds_GPa": [25.2, 26.4], "shear_modulus_bounds_GPa": [11.0, 14.4], "universal_anisotropy_index": 1.6, "bulk_over_shear_modulus": 2.03, "young_moduli_along_x_y_z_GPa": [37.8, 29.7, 14.1], "linear_compressibilities_along_x_y_z_per_TPa": [7.77, 8.43, 23.5], "longitudinal_sound_speed_km_per_s": 3.93, "transverse_sound_speed_km_per_s": 2.14, "mean_sound_speed_km_per_s": 2.39, "debye_temperature_K": 273, "minimum_lattice_thermal_conductivity_W_per_m_K": 0.67}, "ground_state": {"method": "r²SCAN", "program": "dft", "energy_above_hull_meV_per_atom": 17, "magnetic_order": "none"}, "notes_on_the_results": {"notes": ["The remaining notes are on the crystal's structure and ground state.", "Another structure of this formula, one from the Materials Project in space group Ibca, lies 9 meV per atom below the crystal."]}, "run_times": {"this_property": ["r²SCAN relaxation in a fixed cell for the elastic constants, 7 runs (20 atoms, 60 k-points): from 15 s (3 steps) to 46 s (4 steps) on 4 vCPUs, summing to 2.9 min.", "r²SCAN relaxation in a fixed cell for the elastic constants (20 atoms, 60 k-points, 4 steps): 10 s on 16 vCPUs (AMD EPYC).", "r²SCAN relaxation in a fixed cell for the elastic constants (20 atoms, 60 k-points, 6 steps): 4 s on one H100 GPU.", "Together these used 14 vCPU-minutes and 4 s of an H100."]}}